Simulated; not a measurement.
{"formula": "Rb2Ce2USe6", "space_group": "C2/m", "property": "band gap", "method": {"name": "HSE06, without phonons or spin–orbit coupling", "program": "dft", "known_error": "We have no test on such magnets, and in our tests on four magnetic dioxides of actinides HSE06 missed the measured gap by 0.3 eV on average."}, "notes": ["The least direct gap is taken within one spin.", "Spin–orbit coupling, which is left out, splits a partly filled f shell, and may change this gap markedly.", "Coordinates of k are in the reciprocal axes of the conventional cell.", "The remaining notes are on the crystal's structure and ground state.", "r²SCAN leaves the 4f electron of trivalent Ce at the Fermi level, which can make an insulator a metal. A partly filled 4f shell has several states in r²SCAN, and a calculation can end in one that is up to 0.1 eV per atom above the lowest.", "A partly filled 5f shell has several states in r²SCAN, and a calculation can end in one that is up to 0.1 eV per atom above the lowest, with another gap and another ranking of the magnetic orders.", "The ground state's moments on uranium are the spins alone, without the orbital moments that spin–orbit coupling brings. The real moments on uranium, and their order, may be quite different, or they may vanish.", "r²SCAN puts the filled 5f levels of uranium too high and the empty ones too low, so the real gap may be much wider than r²SCAN's.", "r²SCAN+rVV10 can choose the wrong magnetic order, or give one to a crystal that really has none."], "caution": "The crystal's structure or ground state is in some doubt; see the notes after the results.", "structure": {"cell": {"a": 7.477, "b": 12.903, "c": 8.365, "beta": 107.69}, "sites": [["Rb", "4g", 0, 0.1701, 0], ["Ce", "4h", 0, 0.3336, 0.5], ["U", "2c", 0, 0, 0.5], ["Se", "4i", 0.2517, 0, 0.304], ["Se", "8j", 0.2269, 0.1613, 0.6965]], "relaxed_in": "r²SCAN+rVV10", "starting_structure": "a calculated one from the Alexandria database"}, "values": {"band_gap_eV": 2.49, "gap_type": "indirect", "valence_top_at": "Γ", "conduction_bottom_at": "zone-boundary point k = (0.5, 0.5, −0.5)", "least_direct_gap_eV": 2.65, "least_direct_gap_at": "zone-boundary point k = (0.5, 0.5, −0.5)", "band_gap_with_spin_orbit_eV": null}, "ground_state": {"method": "r²SCAN+rVV10", "program": "dft", "energy_above_hull_meV_per_atom": 25, "band_gap_eV": 0.28, "band_gap_with_spin_orbit_eV": 0.26, "magnetic_order": "ferromagnetic", "kind_of_order_is_decided_in_this_method": false}, "notes_on_the_results": {"notes": ["Both edges belong to the majority spin.", "HSE06 with spin–orbit coupling isn't set up here for magnets. The change that the coupling makes in r²SCAN+rVV10 would leave a gap of 2.47 eV, but what it does to this partly filled shell there needn't hold in HSE06.", "The remaining notes are on the crystal's structure and ground state.", "The magnetic order is undecided, since no other order was obtained on this structure."]}, "run_times": {"this_property": ["HSE06 single point with band energies, 2 runs (11 atoms, 3×3×3 k-mesh, bands at 10 k-points, spin-polarised): 47 to 50 min each on 16 vCPUs.", "PBEsol+U single point, with its SCF unconverged, 2 runs (11 atoms, 8 k-points, spin-polarised): 13 to 16 min each on 4 vCPUs (Intel Xeon).", "PBEsol+U single point, 2 runs (11 atoms, 8 k-points, spin-polarised): 27 s to 15 min each on 4 vCPUs (Intel Xeon).", "PBEsol+U search for the lowest filling of the orbitals (11 atoms, 8 k-points, spin-polarised, light settings): 7.1 min on 4 vCPUs (Intel Xeon).", "Together these used 29 vCPU-hours."]}}